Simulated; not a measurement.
{"material": "amorphous SiO₂/largely crystalline HfO₂ with an oxide layer of 75% Mo and 25% Ba", "family": "dipole layers between amorphous silica and largely crystalline hafnia", "design": {"dopant": "Mo", "codopant": "Ba", "share": 25}, "added_cations_1e14_per_cm2": {"Ba": 1.81, "Mo": 5.44}, "method": "Learned potentials made this structure. NEP89 quenched the two films, and PET-MAD relaxed them, and then, with every mass set to 25 u, melted the middle of the stack at 5000 K, held it at 3200 K for 4.5 ps, cooled it to 1400 K in 9 ps and then to 100 K, and relaxed it. r²SCAN at 500 eV (PAW, Γ point, dipole correction) then relaxed it for up to 12 steps, towards 0.12 eV/Å. Atoms tagged 0 stayed where the potentials put them, and those tagged 2 moved as one body. The undoped stacks' and crystalline oxides' values were calculated beforehand in the DFT code, with the same PAW files. A threshold shift is the vacuum step of a blank, which is the same stack with a layer of HfO₂, less this stack's.", "check_against_measurements": "This method missed its check: for six elements, differences between mean shifts were 0.32 V off, where 0.25 was allowed and predicting no change gives 0.44. That supports a large change's direction, and not its size. The other quantities are unchecked. No measured shift was compared for Ba. No measured shift was compared for Mo.", "limits": "There is no silicon channel, gate metal or fixed charge, and the layer was put at the interface by hand. The potentials have no explicit long-range electrostatics. PET-MAD's energies favour large dipoles more than r²SCAN's do, so it probably exaggerates differences between layers. The slab's free faces can set its gap. The melt's height is fixed by an assumed volume for each oxide, which the added thickness mostly repeats.", "note": "This is one small glass. Its step scatters from glass to glass by 0.6 to 1.2 V, depending on the layer, so only the mean of many is a prediction. A state's shares are as the DFT code divides it among the atoms, and another division would give other shares.", "zero_of_the_shifts": "The blank only adds HfO₂ to HfO₂, which should shift nothing, yet its vacuum step lies 0.26 ± 0.05 V from that of the stack with no layer, for an unknown cause. So the zero of these shifts is unsure by about that much, and those from the blank were mostly more negative than the measured ones.", "threshold_shift_of_all_cells_V": {"mean": -0.727, "standard_error": 0.089, "cells": 125, "mean_from_the_stack_with_no_layer": -0.458}, "r2SCAN": {"vacuum_step_hafnia_less_silica_eV": -0.473, "slab_gap_eV": 2.613, "highest_filled_state_shares": {"O": 0.95, "Si": 0.0, "Hf": 0.05, "Mo": 0.0, "Ba": 0.0}, "lowest_empty_state_shares": {"O": 0.41, "Si": 0.01, "Hf": 0.02, "Mo": 0.55, "Ba": 0.0}, "threshold_shift_V": -1.454, "largest_force_left_eV_per_angstrom": 0.064, "dopants": {"Ba": {"effective_coordination_number": 7.67, "oxygen_bond_angstrom": 2.811, "share_of_its_oxygens_on_Si": 0.13, "share_of_its_oxygens_on_Hf": 0.33}, "Mo": {"effective_coordination_number": 3.93, "oxygen_bond_angstrom": 1.775, "share_of_its_oxygens_on_Si": 0.17, "share_of_its_oxygens_on_Hf": 0.38}}, "Si_O_Si_bridges": 45, "oxygens_on_one_Si": 6, "O_O_bonds": 0}, "structure_from_the_learned_potentials": {"cell_angstrom": [10.5, 10.5, 30.0], "elements": "O O O O Si O O Si Si Si O O Si O O O O Si Si O O O O O Si Si O Si O O O O O Si Si Si O Si Si Si Si O O O O O O Si O O O O O O O O O O Si Si Si O O Si O O Si O O O Si O O O O O Hf O O Hf O O O O Hf O O O O O O O Hf O Hf O Hf O O Hf O O Hf Hf Hf Hf O Hf Hf O O Hf O O Hf O O O O O O Hf Hf O Hf O O O O O Hf Hf Hf O O Hf O Hf O O Hf O O O Mo O O O O O Ba O O O Mo Mo O O O O O O Mo Ba O O O O O Mo O Mo", "tags": "1011010000011000100100010110010101111111100011011001010111101110100100012111122221221221111122111222111211122112121221212111211212122222122112221111111111111111111111111111", "positions_angstrom": [[2.524, 6.787, 10.024], [8.428, 9.501, 7.155], [1.229, 2.471, 9.373], [1.128, 6.362, 12.446], [6.46, 1.243, 5.679], [6.324, 3.117, 12.0], [7.334, 5.438, 5.396], [0.918, 10.482, 6.193], [5.293, 10.36, 7.924], [8.407, 6.592, 5.854], [3.147, 2.494, 5.762], [5.735, 9.391, 15.277], [5.967, 8.939, 10.307], [2.041, 4.934, 5.732], [6.105, 4.55, 7.646], [6.341, 0.931, 7.271], [5.22, 10.154, 9.501], [0.314, 2.493, 8.006], [7.405, 8.448, 7.851], [1.865, 9.856, 9.968], [0.814, 1.424, 6.915], [8.409, 8.034, 5.024], [5.873, 8.886, 7.462], [4.58, 5.164, 9.848], [0.693, 5.272, 6.6], [4.941, 0.166, 12.305], [5.513, 1.063, 13.594], [3.574, 0.929, 5.807], [9.287, 2.164, 8.399], [5.455, 2.794, 9.348], [3.861, 0.274, 7.283], [3.509, 9.92, 12.276], [2.281, 0.068, 5.295], [0.57, 9.464, 9.022], [1.023, 7.752, 13.315], [0.343, 5.109, 11.762], [6.708, 3.435, 14.482], [1.043, 6.596, 9.369], [9.015, 1.321, 9.771], [5.619, 2.783, 13.452], [2.032, 10.124, 11.576], [7.872, 6.982, 7.346], [10.147, 10.115, 5.244], [5.003, 0.852, 5.009], [6.1, 9.575, 11.84], [0.194, 7.961, 9.438], [0.218, 3.897, 7.264], [6.099, 2.183, 10.671], [1.67, 1.19, 11.758], [9.927, 5.966, 5.829], [1.153, 6.205, 7.827], [4.944, 7.716, 10.397], [7.592, 0.254, 5.018], [1.069, 9.092, 12.386], [3.555, 4.084, 7.772], [7.446, 1.35, 10.227], [4.001, 6.045, 12.184], [6.974, 6.55, 13.449], [0.877, 2.361, 10.98], [6.264, 4.364, 6.014], [3.997, 6.44, 10.587], [9.802, 10.408, 9.478], [0.213, 5.471, 10.181], [4.898, 4.13, 8.686], [9.784, 2.031, 11.02], [6.743, 2.852, 5.564], [3.355, 4.049, 6.147], [1.194, 3.722, 11.803], [0.94, 9.397, 7.397], [4.732, 4.597, 5.458], [8.635, 9.6, 5.546], [7.333, 8.589, 9.496], [4.542, 9.436, 23.176], [3.186, 7.687, 21.33], [9.404, 4.906, 12.451], [2.965, 4.221, 21.31], [9.679, 0.66, 19.36], [7.311, 0.69, 24.936], [2.013, 9.434, 22.97], [0.771, 2.436, 24.558], [7.311, 7.692, 24.947], [8.19, 6.226, 19.153], [7.311, 4.185, 24.942], [4.868, 4.19, 24.984], [7.414, 2.465, 20.84], [4.867, 7.684, 24.987], [4.546, 2.438, 23.171], [5.387, 10.474, 17.775], [8.636, 0.688, 21.34], [0.452, 5.8, 19.564], [0.882, 3.494, 16.364], [6.137, 0.85, 20.783], [6.016, 2.437, 24.564], [9.789, 9.436, 23.179], [4.58, 4.251, 18.961], [6.919, 1.387, 16.014], [7.273, 9.559, 20.907], [4.869, 0.689, 24.987], [7.262, 5.945, 22.986], [6.014, 9.436, 24.568], [1.433, 1.56, 15.025], [3.876, 2.25, 19.449], [9.678, 7.434, 19.723], [0.766, 5.937, 24.56], [2.257, 2.367, 20.681], [1.95, 9.388, 20.849], [3.283, 0.556, 21.352], [3.428, 7.687, 23.455], [6.01, 5.938, 24.568], [8.387, 4.234, 21.353], [2.951, 5.545, 19.085], [8.675, 7.688, 23.469], [8.638, 9.417, 19.392], [7.261, 9.438, 22.982], [7.083, 5.7, 20.693], [4.545, 5.939, 23.168], [10.123, 4.19, 24.989], [2.26, 4.876, 14.508], [2.064, 7.69, 24.934], [10.366, 7.719, 14.388], [9.791, 5.94, 23.174], [4.557, 0.182, 19.645], [1.395, 4.72, 17.995], [1.235, 9.247, 16.0], [3.431, 4.188, 23.452], [8.204, 7.636, 21.314], [1.151, 3.163, 19.277], [2.018, 2.439, 22.97], [2.986, 9.565, 19.228], [2.064, 4.184, 24.927], [2.05, 6.108, 20.844], [3.433, 0.687, 23.453], [8.679, 4.189, 23.467], [10.124, 0.688, 24.987], [9.794, 2.44, 23.175], [0.769, 9.434, 24.56], [8.884, 3.175, 16.484], [8.681, 0.688, 23.464], [2.064, 0.685, 24.924], [5.712, 8.968, 19.938], [2.804, 3.064, 15.472], [2.015, 5.943, 22.974], [10.122, 7.685, 24.991], [7.266, 2.443, 22.981], [10.39, 1.852, 15.914], [10.304, 0.841, 17.378], [4.194, 3.382, 13.88], [5.99, 3.822, 20.454], [4.64, 6.18, 15.099], [2.546, 7.662, 14.049], [6.363, 7.657, 17.564], [8.465, 2.148, 19.198], [6.03, 3.641, 17.52], [9.327, 1.222, 14.719], [5.476, 0.452, 16.058], [7.253, 3.812, 16.213], [8.888, 8.393, 16.439], [4.835, 1.331, 11.219], [3.278, 3.978, 17.184], [0.84, 0.652, 20.476], [0.282, 8.461, 18.376], [7.472, 5.495, 16.172], [3.418, 6.067, 13.941], [8.172, 9.149, 13.968], [7.141, 5.774, 10.71], [8.828, 7.734, 11.851], [0.78, 6.334, 16.791], [5.556, 5.974, 19.374], [0.636, 7.829, 21.072], [8.025, 6.2, 12.107], [3.979, 1.431, 15.842], [0.155, 8.056, 16.558]]}, "structure_after_r2SCAN": {"cell_angstrom": [10.5, 10.5, 30.0], "elements": "O O O O Si O O Si Si Si O O Si O O O O Si Si O O O O O Si Si O Si O O O O O Si Si Si O Si Si Si Si O O O O O O Si O O O O O O O O O O Si Si Si O O Si O O Si O O O Si O O O O O Hf O O Hf O O O O Hf O O O O O O O Hf O Hf O Hf O O Hf O O Hf Hf Hf Hf O Hf Hf O O Hf O O Hf O O O O O O Hf Hf O Hf O O O O O Hf Hf Hf O O Hf O Hf O O Hf O O O Mo O O O O O Ba O O O Mo Mo O O O O O O Mo Ba O O O O O Mo O Mo", "tags": "1011010000011000100100010110010101111111100011011001010111101110100100012111122221221221111122111222111211122112121221212111211212122222122112221111111111111111111111111111", "positions_angstrom": [[2.502, 6.715, 10.038], [8.428, 9.501, 7.155], [1.213, 2.482, 9.384], [1.113, 6.358, 12.475], [6.46, 1.243, 5.679], [6.409, 3.014, 11.988], [7.334, 5.438, 5.396], [0.918, 10.482, 6.193], [5.293, 10.36, 7.924], [8.407, 6.592, 5.854], [3.147, 2.494, 5.762], [5.656, 9.188, 15.14], [5.959, 8.887, 10.274], [2.041, 4.934, 5.732], [6.105, 4.55, 7.646], [6.341, 0.931, 7.271], [5.257, 10.148, 9.493], [0.314, 2.493, 8.006], [7.405, 8.448, 7.851], [1.868, 9.853, 9.967], [0.814, 1.424, 6.915], [8.409, 8.034, 5.024], [5.873, 8.886, 7.462], [4.611, 5.161, 9.849], [0.693, 5.272, 6.6], [4.972, 0.087, 12.265], [5.616, 0.923, 13.538], [3.574, 0.929, 5.807], [9.287, 2.164, 8.399], [5.453, 2.793, 9.354], [3.861, 0.274, 7.283], [3.513, 9.898, 12.255], [2.281, 0.068, 5.295], [0.579, 9.452, 9.023], [1.058, 7.756, 13.343], [0.295, 5.13, 11.779], [6.782, 3.152, 14.521], [1.028, 6.574, 9.376], [9.011, 1.292, 9.749], [5.706, 2.628, 13.427], [2.037, 10.12, 11.575], [7.872, 6.982, 7.346], [10.147, 10.115, 5.244], [5.003, 0.852, 5.009], [6.1, 9.477, 11.807], [0.2, 7.952, 9.443], [0.218, 3.897, 7.264], [6.111, 2.129, 10.648], [1.662, 1.188, 11.758], [9.927, 5.966, 5.829], [1.153, 6.205, 7.827], [4.85, 7.742, 10.272], [7.592, 0.254, 5.018], [1.09, 9.083, 12.396], [3.555, 4.084, 7.772], [7.44, 1.286, 10.171], [4.016, 6.072, 12.172], [7.288, 6.778, 13.943], [0.846, 2.354, 10.989], [6.264, 4.364, 6.014], [3.996, 6.43, 10.576], [9.806, 10.388, 9.455], [0.17, 5.475, 10.193], [4.898, 4.13, 8.686], [9.761, 1.988, 11.016], [6.743, 2.852, 5.564], [3.355, 4.049, 6.147], [1.113, 3.72, 11.823], [0.94, 9.397, 7.397], [4.732, 4.597, 5.458], [8.635, 9.6, 5.546], [7.339, 8.531, 9.49], [4.391, 8.902, 23.008], [3.014, 7.196, 21.156], [9.351, 4.98, 12.466], [2.85, 3.708, 21.126], [9.515, 0.037, 19.126], [7.16, 0.155, 24.768], [1.862, 8.9, 22.802], [0.62, 1.902, 24.39], [7.16, 7.158, 24.78], [8.129, 5.722, 19.015], [7.16, 3.651, 24.774], [4.717, 3.656, 24.817], [7.3, 1.916, 20.667], [4.716, 7.15, 24.819], [4.395, 1.904, 23.003], [5.375, 10.172, 17.694], [8.503, 0.122, 21.154], [0.332, 5.397, 19.38], [0.869, 3.373, 16.086], [5.974, 0.333, 20.69], [5.865, 1.903, 24.397], [9.638, 8.901, 23.011], [4.456, 3.799, 18.896], [7.09, 0.953, 15.936], [7.078, 9.048, 20.762], [4.718, 0.154, 24.819], [7.111, 5.411, 22.819], [5.864, 8.902, 24.4], [1.593, 1.262, 15.125], [3.732, 1.756, 19.289], [9.527, 7.009, 19.617], [0.615, 5.403, 24.393], [2.1, 1.88, 20.477], [1.754, 8.898, 20.62], [3.093, 0.038, 21.17], [3.277, 7.152, 23.288], [5.859, 5.403, 24.4], [8.296, 3.673, 21.175], [2.856, 5.147, 18.994], [8.524, 7.154, 23.301], [8.356, 8.848, 19.195], [7.11, 8.904, 22.815], [7.014, 5.162, 20.537], [4.394, 5.404, 23.0], [9.972, 3.656, 24.821], [2.364, 4.784, 14.431], [1.913, 7.156, 24.766], [10.44, 7.757, 14.453], [9.64, 5.406, 23.007], [4.402, -0.298, 19.514], [1.33, 4.409, 17.868], [1.418, 9.058, 16.192], [3.28, 3.654, 23.285], [8.064, 7.114, 21.16], [1.116, 2.79, 19.028], [1.867, 1.905, 22.802], [2.879, 9.052, 19.054], [1.913, 3.649, 24.759], [1.887, 5.634, 20.727], [3.282, 0.153, 23.285], [8.528, 3.654, 23.3], [9.973, 0.154, 24.82], [9.642, 1.906, 23.007], [0.618, 8.9, 24.392], [8.949, 2.888, 16.611], [8.53, 0.154, 23.297], [1.913, 0.15, 24.756], [5.531, 8.474, 19.771], [2.869, 2.871, 15.318], [1.864, 5.409, 22.806], [9.971, 7.151, 24.824], [7.115, 1.908, 22.813], [10.484, 1.678, 15.862], [10.217, 0.535, 17.203], [4.263, 3.222, 13.776], [5.889, 3.304, 20.32], [4.694, 6.122, 15.071], [2.575, 7.647, 14.068], [6.292, 7.291, 17.439], [8.276, 1.513, 18.992], [5.99, 3.138, 17.476], [9.506, 1.265, 14.518], [5.525, 0.205, 16.004], [7.292, 3.433, 16.289], [8.97, 8.31, 16.486], [4.848, 1.281, 11.205], [3.268, 3.683, 17.057], [0.672, 0.205, 20.243], [0.22, 8.338, 18.525], [7.429, 5.12, 16.299], [3.45, 6.057, 13.931], [8.274, 9.342, 14.128], [6.826, 6.06, 11.255], [8.834, 7.863, 11.985], [0.77, 6.206, 16.802], [5.496, 5.476, 19.222], [0.453, 7.314, 21.004], [8.032, 6.378, 12.424], [4.156, 1.333, 15.754], [0.226, 7.934, 16.626]]}, "run_times": ["melt and quench of 2 cells with the learned potential PET-MAD, 64 runs (172 atoms): 2,215 to 5,011 s each on 4 vCPUs (AMD EPYC, Intel Xeon).", "r²SCAN relaxation, 128 runs (172 atoms): 112 to 2,247 s each on 16 vCPUs (AMD EPYC, Intel Xeon).", "HSE06 single point, 4 runs (172 atoms): 556 to 752 s each on 16 vCPUs (AMD EPYC, Intel Xeon)."]}